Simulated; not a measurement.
{"material": "amorphous Hf₂P₂O₉ on 4H-SiC", "family": "amorphous insulators on GaN and silicon carbide", "design": {"channel": "4H-SiC", "host": "P", "guest": "Hf", "share": 0.5, "nitrogen": 0}, "what": "one periodic stack of amorphous Hf₂P₂O₉ and 4H-SiC(0001), with two interfaces", "formula": "Hf16C120H24O84P16Si120", "method": "Quenched from the melt with the learned potential PET-MAD, and partly relaxed in r²SCAN with the channel's inner planes held. The barriers use this stack's line-up, HSE06 edges for the channel, and dielectric-dependent PBE0 edges for the vibrating glass. The channel is two mirrored halves, whose backs are capped with hydrogen and face each other across a gap.", "check_against_measurements": {"summary": "Barriers for holes were compared with 18 photoemission values from three groups, mostly of simple oxides on GaN. A change of insulator within one group's values was 0.63 eV off, against 1.03 eV for predicting no change, but among the metal oxides alone it was hardly better than predicting no change. Barriers for electrons failed the same check (1.6 eV off, no better than no change), and oxynitrides, the interface's own dipole and the other properties are unchecked.", "properties": {"barrier for holes": {"bar": "missed, with an error in a change of 0.63 eV, where 0.5 was allowed and predicting no change gives 1.03", "least_change_taken_as_resolved": "0.65 eV"}}, "failed": {"barrier for electrons": "an error in a change of 1.63 eV, against a bar of 0.50 and 1.60 for predicting no change"}}, "known_limit": "Against 12 measured cases on GaN and SiC, ten of this method's conduction edges were within about 0.8 eV, as often high as low. MgO's was about 3 eV too low, and that of an oxide of Al and Ti 1.5 eV too high. So a change in the barrier for electrons between insulators was no better than predicting none.", "caveats": ["By our own rule, a cell is partly crystallised if its cations' strongest Bragg peak is over half a perfect crystal's. Glassy ones have 0.15 to 0.4 of it, and some lie between.", "The hybrid's gaps of these glasses can miss those of real films by about 2 eV either way. Silica's is 9.9 eV against a measured 8.9 (Afanas'ev and Stesmans, 2000), and MgO's barriers on GaN are 2.3 eV for holes and 0.1 for electrons, against a measured 1.2 and 2.8 (Supardan and colleagues, 2019)."], "against_photoemission": "This very pair wasn't compared. In the check's Al₂Hf₂O₇ on 4H-SiC, the insulator's conduction edge over the channel's valence edge is 0.24 eV below one group's measured value, and the barrier for holes is 1.01 eV above one group's measured value. In the check's HfO₂ on 4H-SiC, the insulator's conduction edge over the channel's valence edge is 0.23 eV above one group's measured value, and the barrier for holes is 0.57 eV above one group's measured value. This design may miss by another amount.", "quench_ps": 13.8, "partly_crystallised": false, "strongest_bragg_peak_of_the_cations": 0.314, "barriers_ev": {"electrons": 2.774, "holes": 2.406}, "r2scan_gap_at_one_k_point_ev": 2.506, "largest_force_left_ev_angstrom": 0.052, "structure_from_learned_potential": {"lattice_angstrom": [[9.228, 5.328, 0.0], [-9.228, 5.328, 0.0], [0.0, 0.0, 46.293]], "sites_fractional": [["Si", 0.9946, 0.4974, 0.5933], ["Si", 0.1626, 0.8357, 0.5913], ["Si", 0.0029, 0.9992, 0.5918], ["Si", 0.1643, 0.3348, 0.5899], ["Si", 0.3311, 0.6664, 0.5911], ["Si", 0.3341, 0.1729, 0.5903], ["Si", 0.4956, 0.5013, 0.5912], ["Si", 0.6668, 0.834, 0.5941], ["Si", 0.4959, 0.0031, 0.5937], ["Si", 0.6654, 0.3295, 0.5936], ["Si", 0.8273, 0.6657, 0.5928], ["Si", 0.8316, 0.1659, 0.5924], ["C", 0.1641, 0.6673, 0.5798], ["C", 0.3302, 0.0015, 0.5781], ["C", 0.1644, 0.1682, 0.578], ["C", 0.3309, 0.5008, 0.577], ["C", 0.4989, 0.8351, 0.5804], ["C", 0.5033, 0.3385, 0.5784], ["C", 0.6617, 0.6668, 0.5787], ["C", 0.8344, 0.9993, 0.5797], ["C", 0.6644, 0.1648, 0.5785], ["C", 0.8299, 0.4991, 0.5794], ["C", 0.9961, 0.8316, 0.5779], ["C", 0.9981, 0.3336, 0.5782], ["Si", 0.1659, 0.6667, 0.538], ["Si", 0.333, 0.0002, 0.5376], ["Si", 0.1657, 0.1666, 0.5372], ["Si", 0.3332, 0.5003, 0.5368], ["Si", 0.5002, 0.8341, 0.5384], ["Si", 0.5017, 0.3348, 0.5376], ["Si", 0.6657, 0.6666, 0.5379], ["Si", 0.8334, 0.9996, 0.5382], ["Si", 0.6661, 0.1664, 0.538], ["Si", 0.8323, 0.4994, 0.5383], ["Si", 0.9991, 0.8329, 0.5374], ["Si", 0.9992, 0.3333, 0.5376], ["C", 0.1667, 0.5, 0.5241], ["C", 0.3333, 0.8333, 0.5241], ["C", 0.1667, 1.0, 0.5241], ["C", 0.3333, 0.3333, 0.5241], ["C", 0.5, 0.6667, 0.5241], ["C", 0.5, 0.1667, 0.5241], ["C", 0.6667, 0.5, 0.5241], ["C", 0.8333, 0.8333, 0.5241], ["C", 0.6667, 1.0, 0.5241], ["C", 0.8333, 0.3333, 0.5241], ["C", 0.0, 0.6667, 0.5241], ["C", 0.0, 0.1667, 0.5241], ["Si", 0.1667, 0.5, 0.4832], ["Si", 0.3333, 0.8333, 0.4832], ["Si", 0.1667, 1.0, 0.4832], ["Si", 0.3333, 0.3333, 0.4832], ["Si", 0.5, 0.6667, 0.4832], ["Si", 0.5, 0.1667, 0.4832], ["Si", 0.6667, 0.5, 0.4832], ["Si", 0.8333, 0.8333, 0.4832], ["Si", 0.6667, 1.0, 0.4832], ["Si", 0.8333, 0.3333, 0.4832], ["Si", 0.0, 0.6667, 0.4832], ["Si", 0.0, 0.1667, 0.4832], ["C", 0.1667, 0.6667, 0.4696], ["C", 0.3333, 0.0, 0.4696], ["C", 0.1667, 0.1667, 0.4696], ["C", 0.3333, 0.5, 0.4696], ["C", 0.5, 0.8333, 0.4696], ["C", 0.5, 0.3333, 0.4696], ["C", 0.6667, 0.6667, 0.4696], ["C", 0.8333, 0.0, 0.4696], ["C", 0.6667, 0.1667, 0.4696], ["C", 0.8333, 0.5, 0.4696], ["C", 0.0, 0.8333, 0.4696], ["C", 0.0, 0.3333, 0.4696], ["Si", 0.1667, 0.6667, 0.4288], ["Si", 0.3333, 0.0, 0.4288], ["Si", 0.1667, 0.1667, 0.4288], ["Si", 0.3333, 0.5, 0.4288], ["Si", 0.5, 0.8333, 0.4288], ["Si", 0.5, 0.3333, 0.4288], ["Si", 0.6667, 0.6667, 0.4288], ["Si", 0.8333, 0.0, 0.4288], ["Si", 0.6667, 0.1667, 0.4288], ["Si", 0.8333, 0.5, 0.4288], ["Si", 0.0, 0.8333, 0.4288], ["Si", 0.0, 0.3333, 0.4288], ["C", 1.0, 0.5, 0.4153], ["C", 0.1667, 0.8333, 0.4153], ["C", 0.0, 0.0, 0.4153], ["C", 0.1667, 0.3333, 0.4153], ["C", 0.3333, 0.6667, 0.4153], ["C", 0.3333, 0.1667, 0.4153], ["C", 0.5, 0.5, 0.4153], ["C", 0.6667, 0.8333, 0.4153], ["C", 0.5, 1.0, 0.4153], ["C", 0.6667, 0.3333, 0.4153], ["C", 0.8333, 0.6667, 0.4153], ["C", 0.8333, 0.1667, 0.4153], ["Si", 1.0, 0.5, 0.3744], ["Si", 0.1667, 0.8333, 0.3744], ["Si", 0.0, 0.0, 0.3744], ["Si", 0.1667, 0.3333, 0.3744], ["Si", 0.3333, 0.6667, 0.3744], ["Si", 0.3333, 0.1667, 0.3744], ["Si", 0.5, 0.5, 0.3744], ["Si", 0.6667, 0.8333, 0.3744], ["Si", 0.5, 1.0, 0.3744], ["Si", 0.6667, 0.3333, 0.3744], ["Si", 0.8333, 0.6667, 0.3744], ["Si", 0.8333, 0.1667, 0.3744], ["C", 0.1667, 0.6667, 0.3608], ["C", 0.3333, 0.0, 0.3608], ["C", 0.1667, 0.1667, 0.3608], ["C", 0.3333, 0.5, 0.3608], ["C", 0.5, 0.8333, 0.3608], ["C", 0.5, 0.3333, 0.3608], ["C", 0.6667, 0.6667, 0.3608], ["C", 0.8333, 0.0, 0.3608], ["C", 0.6667, 0.1667, 0.3608], ["C", 0.8333, 0.5, 0.3608], ["C", 0.0, 0.8333, 0.3608], ["C", 0.0, 0.3333, 0.3608], ["H", 0.1667, 0.6667, 0.3377], ["H", 0.3333, 0.0, 0.3377], ["H", 0.1667, 0.1667, 0.3377], ["H", 0.3333, 0.5, 0.3377], ["H", 0.5, 0.8333, 0.3377], ["H", 0.5, 0.3333, 0.3377], ["H", 0.6667, 0.6667, 0.3377], ["H", 0.8333, 0.0, 0.3377], ["H", 0.6667, 0.1667, 0.3377], ["H", 0.8333, 0.5, 0.3377], ["H", 0.0, 0.8333, 0.3377], ["H", 0.0, 0.3333, 0.3377], ["Si", 0.0035, 0.504, 0.0021], ["Si", 0.1697, 0.8359, 0.9981], ["Si", 0.9929, 0.0027, 0.9987], ["Si", 0.1677, 0.3371, 0.9992], ["Si", 0.3392, 0.6658, 0.9986], ["Si", 0.338, 0.1699, 0.9985], ["Si", 0.5001, 0.4997, 0.0035], ["Si", 0.6691, 0.8352, 0.0019], ["Si", 0.5048, 0.9998, 0.9965], ["Si", 0.6664, 0.3333, 0.0035], ["Si", 0.8281, 0.6599, 0.001], ["Si", 0.8376, 0.1752, 0.0008], ["C", 0.1727, 0.6719, 0.0128], ["C", 0.3364, 0.0013, 0.0115], ["C", 0.1657, 0.1658, 0.0113], ["C", 0.3341, 0.4994, 0.0141], ["C", 0.5018, 0.8343, 0.0129], ["C", 0.4996, 0.3333, 0.0154], ["C", 0.6676, 0.6674, 0.0148], ["C", 0.8328, 0.0038, 0.0143], ["C", 0.6661, 0.1663, 0.0133], ["C", 0.8344, 0.5006, 0.0151], ["C", 0.9974, 0.8331, 0.0106], ["C", 0.0043, 0.3377, 0.015], ["Si", 0.1687, 0.6684, 0.054], ["Si", 0.3342, 1.0, 0.0533], ["Si", 0.1662, 0.1663, 0.0535], ["Si", 0.3329, 0.4998, 0.0547], ["Si", 0.4998, 0.8338, 0.0539], ["Si", 0.4991, 0.3326, 0.0554], ["Si", 0.6669, 0.6669, 0.0553], ["Si", 0.8335, 0.0011, 0.0548], ["Si", 0.6659, 0.1658, 0.0543], ["Si", 0.8336, 0.5002, 0.0554], ["Si", 0.9998, 0.8336, 0.0536], ["Si", 0.001, 0.334, 0.0549], ["C", 0.1667, 0.5, 0.0679], ["C", 0.3333, 0.8333, 0.0679], ["C", 0.1667, 1.0, 0.0679], ["C", 0.3333, 0.3333, 0.0679], ["C", 0.5, 0.6667, 0.0679], ["C", 0.5, 0.1667, 0.0679], ["C", 0.6667, 0.5, 0.0679], ["C", 0.8333, 0.8333, 0.0679], ["C", 0.6667, 1.0, 0.0679], ["C", 0.8333, 0.3333, 0.0679], ["C", 0.0, 0.6667, 0.0679], ["C", 0.0, 0.1667, 0.0679], ["Si", 0.1667, 0.5, 0.1088], ["Si", 0.3333, 0.8333, 0.1088], ["Si", 0.1667, 1.0, 0.1088], ["Si", 0.3333, 0.3333, 0.1088], ["Si", 0.5, 0.6667, 0.1088], ["Si", 0.5, 0.1667, 0.1088], ["Si", 0.6667, 0.5, 0.1088], ["Si", 0.8333, 0.8333, 0.1088], ["Si", 0.6667, 1.0, 0.1088], ["Si", 0.8333, 0.3333, 0.1088], ["Si", 0.0, 0.6667, 0.1088], ["Si", 0.0, 0.1667, 0.1088], ["C", 0.1667, 0.6667, 0.1224], ["C", 0.3333, 0.0, 0.1224], ["C", 0.1667, 0.1667, 0.1224], ["C", 0.3333, 0.5, 0.1224], ["C", 0.5, 0.8333, 0.1224], ["C", 0.5, 0.3333, 0.1224], ["C", 0.6667, 0.6667, 0.1224], ["C", 0.8333, 0.0, 0.1224], ["C", 0.6667, 0.1667, 0.1224], ["C", 0.8333, 0.5, 0.1224], ["C", 0.0, 0.8333, 0.1224], ["C", 0.0, 0.3333, 0.1224], ["Si", 0.1667, 0.6667, 0.1632], ["Si", 0.3333, 0.0, 0.1632], ["Si", 0.1667, 0.1667, 0.1632], ["Si", 0.3333, 0.5, 0.1632], ["Si", 0.5, 0.8333, 0.1632], ["Si", 0.5, 0.3333, 0.1632], ["Si", 0.6667, 0.6667, 0.1632], ["Si", 0.8333, 0.0, 0.1632], ["Si", 0.6667, 0.1667, 0.1632], ["Si", 0.8333, 0.5, 0.1632], ["Si", 0.0, 0.8333, 0.1632], ["Si", 0.0, 0.3333, 0.1632], ["C", 1.0, 0.5, 0.1766], ["C", 0.1667, 0.8333, 0.1766], ["C", 0.0, 0.0, 0.1766], ["C", 0.1667, 0.3333, 0.1766], ["C", 0.3333, 0.6667, 0.1766], ["C", 0.3333, 0.1667, 0.1766], ["C", 0.5, 0.5, 0.1766], ["C", 0.6667, 0.8333, 0.1766], ["C", 0.5, 1.0, 0.1766], ["C", 0.6667, 0.3333, 0.1766], ["C", 0.8333, 0.6667, 0.1766], ["C", 0.8333, 0.1667, 0.1766], ["Si", 1.0, 0.5, 0.2176], ["Si", 0.1667, 0.8333, 0.2176], ["Si", 0.0, 0.0, 0.2176], ["Si", 0.1667, 0.3333, 0.2176], ["Si", 0.3333, 0.6667, 0.2176], ["Si", 0.3333, 0.1667, 0.2176], ["Si", 0.5, 0.5, 0.2176], ["Si", 0.6667, 0.8333, 0.2176], ["Si", 0.5, 1.0, 0.2176], ["Si", 0.6667, 0.3333, 0.2176], ["Si", 0.8333, 0.6667, 0.2176], ["Si", 0.8333, 0.1667, 0.2176], ["C", 0.1667, 0.6667, 0.2312], ["C", 0.3333, 0.0, 0.2312], ["C", 0.1667, 0.1667, 0.2312], ["C", 0.3333, 0.5, 0.2312], ["C", 0.5, 0.8333, 0.2312], ["C", 0.5, 0.3333, 0.2312], ["C", 0.6667, 0.6667, 0.2312], ["C", 0.8333, 0.0, 0.2312], ["C", 0.6667, 0.1667, 0.2312], ["C", 0.8333, 0.5, 0.2312], ["C", 0.0, 0.8333, 0.2312], ["C", 0.0, 0.3333, 0.2312], ["H", 0.1667, 0.6667, 0.2543], ["H", 0.3333, 0.0, 0.2543], ["H", 0.1667, 0.1667, 0.2543], ["H", 0.3333, 0.5, 0.2543], ["H", 0.5, 0.8333, 0.2543], ["H", 0.5, 0.3333, 0.2543], ["H", 0.6667, 0.6667, 0.2543], ["H", 0.8333, 0.0, 0.2543], ["H", 0.6667, 0.1667, 0.2543], ["H", 0.8333, 0.5, 0.2543], ["H", 0.0, 0.8333, 0.2543], ["H", 0.0, 0.3333, 0.2543], ["Hf", 0.3509, 0.5422, 0.9279], ["P", 0.1622, 0.3891, 0.694], ["O", 0.762, 0.0033, 0.9259], ["P", 0.1048, 0.9295, 0.6481], ["O", 0.2341, 0.0324, 0.6652], ["O", 0.8389, 0.4537, 0.8169], ["O", 0.1819, 0.2735, 0.7051], ["O", 0.8379, 0.546, 0.8799], ["O", 0.4594, 0.0673, 0.6905], ["O", 0.4685, 0.2394, 0.7699], ["O", 0.3047, 0.4958, 0.6722], ["O", 0.7503, 0.1515, 0.6865], ["O", 0.9574, 0.5359, 0.7263], ["O", 0.2869, 0.0112, 0.7422], ["O", 0.3295, 0.9742, 0.8475], ["O", 0.4286, 0.6091, 0.827], ["Hf", 0.0001, 0.3676, 0.942], ["O", 0.8365, 0.1739, 0.6271], ["O", 0.5822, 0.5415, 0.7951], ["O", 0.8578, 0.3782, 0.9152], ["Hf", 0.8875, 0.3154, 0.8303], ["O", 0.431, 0.2766, 0.8782], ["O", 0.1175, 0.4375, 0.819], ["O", 0.608, 0.4423, 0.9234], ["P", 0.6495, 0.4806, 0.954], ["O", 0.1454, 0.7529, 0.8174], ["O", 0.3112, 0.8306, 0.9211], ["O", 0.8376, 0.8158, 0.9265], ["O", 0.4032, 0.5112, 0.8803], ["O", 0.8165, 0.6764, 0.627], ["P", 0.8451, 0.601, 0.7357], ["O", 0.6607, 0.6055, 0.6804], ["P", 0.3342, 0.3461, 0.8793], ["O", 0.0267, 0.9948, 0.6281], ["Hf", 0.7381, 0.1215, 0.7752], ["O", 0.0011, 0.5118, 0.9673], ["O", 0.1633, 0.8389, 0.9625], ["O", 0.8997, 0.7432, 0.7227], ["O", 0.9559, 0.0033, 0.9629], ["O", 0.9558, 0.9266, 0.8662], ["Hf", 0.4561, 0.1565, 0.6534], ["O", 0.7892, 0.6182, 0.9649], ["O", 0.7876, 0.0692, 0.7355], ["O", 0.5597, 0.9353, 0.8729], ["O", 0.3763, 0.5864, 0.7765], ["O", 0.9366, 0.2132, 0.794], ["O", 0.5199, 0.4979, 0.967], ["Hf", 0.3948, 0.9268, 0.7182], ["O", 0.5463, 0.2765, 0.8268], ["O", 0.033, 0.3701, 0.6774], ["O", 0.7963, 0.4626, 0.6752], ["O", 0.687, 0.6906, 0.8767], ["O", 0.9339, 0.1432, 0.8494], ["O", 0.6597, 0.3521, 0.9677], ["P", 0.8124, 0.9196, 0.9441], ["O", 0.1686, 0.3546, 0.9643], ["O", 0.4609, 0.5031, 0.6284], ["P", 0.7291, 0.0204, 0.7043], ["P", 0.3195, 0.497, 0.6389], ["P", 0.2911, 0.8923, 0.8193], ["O", 0.3581, 0.6531, 0.9644], ["O", 0.3432, 0.197, 0.6243], ["O", 0.1646, 0.4945, 0.9165], ["O", 0.4805, 0.0133, 0.6283], ["O", 0.3228, 0.6356, 0.6277], ["O", 0.4994, 0.0172, 0.761], ["O", 0.1746, 0.4958, 0.7203], ["O", 0.1875, 0.3595, 0.6266], ["O", 0.8203, 0.5776, 0.7674], ["O", 0.9868, 0.8342, 0.6689], ["O", 0.74, 0.8843, 0.8359], ["O", 0.7473, 0.2833, 0.8679], ["Hf", 0.783, 0.7888, 0.6594], ["O", 0.2899, 0.3145, 0.9128], ["Hf", 0.5505, 0.7426, 0.8633], ["O", 0.7403, 0.2918, 0.7673], ["O", 0.397, 0.8375, 0.8115], ["Hf", 0.4072, 0.2, 0.9215], ["Hf", 0.6646, 0.397, 0.7928], ["O", 0.149, 0.8416, 0.6272], ["P", 0.4347, 0.5236, 0.7996], ["O", 0.4928, 0.7335, 0.9095], ["Hf", 0.5481, 0.1363, 0.8525], ["P", 0.3938, 0.0794, 0.7667], ["P", 0.9, 0.986, 0.8417], ["Hf", 0.8478, 0.3211, 0.6551], ["O", 0.2224, 0.0081, 0.9202], ["O", 0.5665, 0.9044, 0.7096], ["O", 0.0083, 0.0179, 0.8164], ["P", 0.8668, 0.4216, 0.8835], ["O", 0.6759, 0.8328, 0.629], ["O", 0.3049, 0.0074, 0.7957], ["O", 0.7957, 0.9417, 0.6885], ["O", 0.2135, 0.2751, 0.8575], ["O", 0.659, 0.3066, 0.6291], ["O", 0.5194, 0.997, 0.9619], ["Hf", 0.8791, 0.7463, 0.8895], ["P", 0.6675, 0.4685, 0.6874], ["O", 0.1653, 0.6444, 0.7603], ["O", 0.8553, 0.1981, 0.9666], ["P", 0.1234, 0.6065, 0.7287], ["O", 0.9817, 0.4802, 0.6278], ["O", 0.0468, 0.7464, 0.9142], ["P", 0.1865, 0.8539, 0.9285], ["O", 0.6952, 0.4759, 0.7216], ["O", 0.682, 0.1297, 0.8195], ["O", 0.9992, 0.443, 0.8672], ["O", 0.5186, 0.1167, 0.9037], ["O", 0.6877, 0.8305, 0.9664], ["Hf", 0.5342, 0.9422, 0.9176], ["O", 0.5244, 0.338, 0.6801], ["Hf", 0.2351, 0.6267, 0.7999], ["O", 0.3202, 0.3599, 0.8018], ["O", 0.2069, 0.7375, 0.7094], ["O", 0.3635, 0.1912, 0.9641], ["Hf", 0.1187, 0.2415, 0.817]]}, "structure_after_r2scan": {"lattice_angstrom": [[9.228, 5.328, 0.0], [-9.228, 5.328, 0.0], [0.0, 0.0, 46.293]], "sites_fractional": [["Si", 0.9947, 0.4951, 0.593], ["Si", 0.1627, 0.8342, 0.5913], ["Si", 0.0021, 0.997, 0.5917], ["Si", 0.1644, 0.3326, 0.5896], ["Si", 0.3312, 0.6645, 0.5911], ["Si", 0.3346, 0.1703, 0.5904], ["Si", 0.4961, 0.4991, 0.5908], ["Si", 0.6666, 0.8312, 0.5939], ["Si", 0.496, 0.0008, 0.5932], ["Si", 0.6655, 0.327, 0.5937], ["Si", 0.8273, 0.6625, 0.5922], ["Si", 0.8317, 0.1635, 0.592], ["C", 0.1643, 0.6658, 0.58], ["C", 0.33, 0.9993, 0.578], ["C", 0.1647, 0.1661, 0.5781], ["C", 0.3312, 0.4993, 0.5769], ["C", 0.4988, 0.8329, 0.5803], ["C", 0.5032, 0.3362, 0.5785], ["C", 0.662, 0.6647, 0.5784], ["C", 0.834, 0.9971, 0.5795], ["C", 0.6646, 0.163, 0.5783], ["C", 0.8299, 0.4968, 0.5792], ["C", 0.9961, 0.8297, 0.5778], ["C", 0.9984, 0.3316, 0.578], ["Si", 0.166, 0.6665, 0.5381], ["Si", 0.3329, 0.9998, 0.5376], ["Si", 0.1657, 0.1661, 0.5373], ["Si", 0.3333, 0.5001, 0.5368], ["Si", 0.5002, 0.8336, 0.5384], ["Si", 0.5019, 0.3346, 0.5377], ["Si", 0.6656, 0.6661, 0.5378], ["Si", 0.8334, 0.9991, 0.5382], ["Si", 0.6661, 0.1661, 0.538], ["Si", 0.8321, 0.4988, 0.5382], ["Si", 0.999, 0.8326, 0.5375], ["Si", 0.9993, 0.3329, 0.5375], ["C", 0.1667, 0.5, 0.5241], ["C", 0.3333, 0.8333, 0.5241], ["C", 0.1667, 1.0, 0.5241], ["C", 0.3333, 0.3333, 0.5241], ["C", 0.5, 0.6667, 0.5241], ["C", 0.5, 0.1667, 0.5241], ["C", 0.6667, 0.5, 0.5241], ["C", 0.8333, 0.8333, 0.5241], ["C", 0.6667, 1.0, 0.5241], ["C", 0.8333, 0.3333, 0.5241], ["C", 0.0, 0.6667, 0.5241], ["C", 0.0, 0.1667, 0.5241], ["Si", 0.1667, 0.5, 0.4832], ["Si", 0.3333, 0.8333, 0.4832], ["Si", 0.1667, 1.0, 0.4832], ["Si", 0.3333, 0.3333, 0.4832], ["Si", 0.5, 0.6667, 0.4832], ["Si", 0.5, 0.1667, 0.4832], ["Si", 0.6667, 0.5, 0.4832], ["Si", 0.8333, 0.8333, 0.4832], ["Si", 0.6667, 1.0, 0.4832], ["Si", 0.8333, 0.3333, 0.4832], ["Si", 0.0, 0.6667, 0.4832], ["Si", 0.0, 0.1667, 0.4832], ["C", 0.1667, 0.6667, 0.4696], ["C", 0.3333, 0.0, 0.4696], ["C", 0.1667, 0.1667, 0.4696], ["C", 0.3333, 0.5, 0.4696], ["C", 0.5, 0.8333, 0.4696], ["C", 0.5, 0.3333, 0.4696], ["C", 0.6667, 0.6667, 0.4696], ["C", 0.8333, 0.0, 0.4696], ["C", 0.6667, 0.1667, 0.4696], ["C", 0.8333, 0.5, 0.4696], ["C", 0.0, 0.8333, 0.4696], ["C", 0.0, 0.3333, 0.4696], ["Si", 0.1667, 0.6667, 0.4288], ["Si", 0.3333, 0.0, 0.4288], ["Si", 0.1667, 0.1667, 0.4288], ["Si", 0.3333, 0.5, 0.4288], ["Si", 0.5, 0.8333, 0.4288], ["Si", 0.5, 0.3333, 0.4288], ["Si", 0.6667, 0.6667, 0.4288], ["Si", 0.8333, 0.0, 0.4288], ["Si", 0.6667, 0.1667, 0.4288], ["Si", 0.8333, 0.5, 0.4288], ["Si", 0.0, 0.8333, 0.4288], ["Si", 0.0, 0.3333, 0.4288], ["C", 1.0, 0.5, 0.4153], ["C", 0.1667, 0.8333, 0.4153], ["C", 0.0, 0.0, 0.4153], ["C", 0.1667, 0.3333, 0.4153], ["C", 0.3333, 0.6667, 0.4153], ["C", 0.3333, 0.1667, 0.4153], ["C", 0.5, 0.5, 0.4153], ["C", 0.6667, 0.8333, 0.4153], ["C", 0.5, 1.0, 0.4153], ["C", 0.6667, 0.3333, 0.4153], ["C", 0.8333, 0.6667, 0.4153], ["C", 0.8333, 0.1667, 0.4153], ["Si", 1.0, 0.5, 0.3744], ["Si", 0.1667, 0.8333, 0.3744], ["Si", 0.0, 0.0, 0.3744], ["Si", 0.1667, 0.3333, 0.3744], ["Si", 0.3333, 0.6667, 0.3744], ["Si", 0.3333, 0.1667, 0.3744], ["Si", 0.5, 0.5, 0.3744], ["Si", 0.6667, 0.8333, 0.3744], ["Si", 0.5, 1.0, 0.3744], ["Si", 0.6667, 0.3333, 0.3744], ["Si", 0.8333, 0.6667, 0.3744], ["Si", 0.8333, 0.1667, 0.3744], ["C", 0.1667, 0.6667, 0.3608], ["C", 0.3333, 0.0, 0.3608], ["C", 0.1667, 0.1667, 0.3608], ["C", 0.3333, 0.5, 0.3608], ["C", 0.5, 0.8333, 0.3608], ["C", 0.5, 0.3333, 0.3608], ["C", 0.6667, 0.6667, 0.3608], ["C", 0.8333, 0.0, 0.3608], ["C", 0.6667, 0.1667, 0.3608], ["C", 0.8333, 0.5, 0.3608], ["C", 0.0, 0.8333, 0.3608], ["C", 0.0, 0.3333, 0.3608], ["H", 0.1667, 0.6667, 0.3377], ["H", 0.3333, 0.0, 0.3377], ["H", 0.1667, 0.1667, 0.3377], ["H", 0.3333, 0.5, 0.3377], ["H", 0.5, 0.8333, 0.3377], ["H", 0.5, 0.3333, 0.3377], ["H", 0.6667, 0.6667, 0.3377], ["H", 0.8333, 0.0, 0.3377], ["H", 0.6667, 0.1667, 0.3377], ["H", 0.8333, 0.5, 0.3377], ["H", 0.0, 0.8333, 0.3377], ["H", 0.0, 0.3333, 0.3377], ["Si", 0.0026, 0.5033, 0.0019], ["Si", 0.1687, 0.834, 0.9984], ["Si", 0.9928, 0.0015, 0.9986], ["Si", 0.1687, 0.3372, 0.9991], ["Si", 0.3391, 0.6658, 0.9986], ["Si", 0.3379, 0.1679, 0.9981], ["Si", 0.5025, 0.5003, 0.0023], ["Si", 0.6689, 0.8347, 0.002], ["Si", 0.5037, 0.9985, 0.9964], ["Si", 0.6677, 0.3355, 0.002], ["Si", 0.8322, 0.664, 0.0029], ["Si", 0.8374, 0.1735, 0.0007], ["C", 0.172, 0.6705, 0.0128], ["C", 0.3358, 0.0, 0.0115], ["C", 0.1663, 0.1657, 0.0108], ["C", 0.3359, 0.4994, 0.0137], ["C", 0.5018, 0.8341, 0.013], ["C", 0.5002, 0.3332, 0.0144], ["C", 0.6675, 0.6675, 0.015], ["C", 0.833, 0.0031, 0.0143], ["C", 0.6661, 0.1674, 0.0125], ["C", 0.8346, 0.5003, 0.0153], ["C", 0.0002, 0.8354, 0.0116], ["C", 0.0044, 0.3371, 0.0148], ["Si", 0.1686, 0.6679, 0.0539], ["Si", 0.3341, 0.9997, 0.0532], ["Si", 0.1662, 0.1661, 0.0533], ["Si", 0.3335, 0.4997, 0.0544], ["Si", 0.4998, 0.8337, 0.0539], ["Si", 0.4993, 0.3326, 0.0548], ["Si", 0.6662, 0.6666, 0.0553], ["Si", 0.8335, 0.0009, 0.0547], ["Si", 0.6659, 0.1663, 0.0539], ["Si", 0.8334, 0.4995, 0.0553], ["Si", 0.0004, 0.8342, 0.0539], ["Si", 0.0011, 0.3339, 0.0547], ["C", 0.1667, 0.5, 0.0679], ["C", 0.3333, 0.8333, 0.0679], ["C", 0.1667, 1.0, 0.0679], ["C", 0.3333, 0.3333, 0.0679], ["C", 0.5, 0.6667, 0.0679], ["C", 0.5, 0.1667, 0.0679], ["C", 0.6667, 0.5, 0.0679], ["C", 0.8333, 0.8333, 0.0679], ["C", 0.6667, 1.0, 0.0679], ["C", 0.8333, 0.3333, 0.0679], ["C", 0.0, 0.6667, 0.0679], ["C", 0.0, 0.1667, 0.0679], ["Si", 0.1667, 0.5, 0.1088], ["Si", 0.3333, 0.8333, 0.1088], ["Si", 0.1667, 1.0, 0.1088], ["Si", 0.3333, 0.3333, 0.1088], ["Si", 0.5, 0.6667, 0.1088], ["Si", 0.5, 0.1667, 0.1088], ["Si", 0.6667, 0.5, 0.1088], ["Si", 0.8333, 0.8333, 0.1088], ["Si", 0.6667, 1.0, 0.1088], ["Si", 0.8333, 0.3333, 0.1088], ["Si", 0.0, 0.6667, 0.1088], ["Si", 0.0, 0.1667, 0.1088], ["C", 0.1667, 0.6667, 0.1224], ["C", 0.3333, 0.0, 0.1224], ["C", 0.1667, 0.1667, 0.1224], ["C", 0.3333, 0.5, 0.1224], ["C", 0.5, 0.8333, 0.1224], ["C", 0.5, 0.3333, 0.1224], ["C", 0.6667, 0.6667, 0.1224], ["C", 0.8333, 0.0, 0.1224], ["C", 0.6667, 0.1667, 0.1224], ["C", 0.8333, 0.5, 0.1224], ["C", 0.0, 0.8333, 0.1224], ["C", 0.0, 0.3333, 0.1224], ["Si", 0.1667, 0.6667, 0.1632], ["Si", 0.3333, 0.0, 0.1632], ["Si", 0.1667, 0.1667, 0.1632], ["Si", 0.3333, 0.5, 0.1632], ["Si", 0.5, 0.8333, 0.1632], ["Si", 0.5, 0.3333, 0.1632], ["Si", 0.6667, 0.6667, 0.1632], ["Si", 0.8333, 0.0, 0.1632], ["Si", 0.6667, 0.1667, 0.1632], ["Si", 0.8333, 0.5, 0.1632], ["Si", 0.0, 0.8333, 0.1632], ["Si", 0.0, 0.3333, 0.1632], ["C", 1.0, 0.5, 0.1766], ["C", 0.1667, 0.8333, 0.1766], ["C", 0.0, 0.0, 0.1766], ["C", 0.1667, 0.3333, 0.1766], ["C", 0.3333, 0.6667, 0.1766], ["C", 0.3333, 0.1667, 0.1766], ["C", 0.5, 0.5, 0.1766], ["C", 0.6667, 0.8333, 0.1766], ["C", 0.5, 1.0, 0.1766], ["C", 0.6667, 0.3333, 0.1766], ["C", 0.8333, 0.6667, 0.1766], ["C", 0.8333, 0.1667, 0.1766], ["Si", 1.0, 0.5, 0.2176], ["Si", 0.1667, 0.8333, 0.2176], ["Si", 0.0, 0.0, 0.2176], ["Si", 0.1667, 0.3333, 0.2176], ["Si", 0.3333, 0.6667, 0.2176], ["Si", 0.3333, 0.1667, 0.2176], ["Si", 0.5, 0.5, 0.2176], ["Si", 0.6667, 0.8333, 0.2176], ["Si", 0.5, 1.0, 0.2176], ["Si", 0.6667, 0.3333, 0.2176], ["Si", 0.8333, 0.6667, 0.2176], ["Si", 0.8333, 0.1667, 0.2176], ["C", 0.1667, 0.6667, 0.2312], ["C", 0.3333, 0.0, 0.2312], ["C", 0.1667, 0.1667, 0.2312], ["C", 0.3333, 0.5, 0.2312], ["C", 0.5, 0.8333, 0.2312], ["C", 0.5, 0.3333, 0.2312], ["C", 0.6667, 0.6667, 0.2312], ["C", 0.8333, 0.0, 0.2312], ["C", 0.6667, 0.1667, 0.2312], ["C", 0.8333, 0.5, 0.2312], ["C", 0.0, 0.8333, 0.2312], ["C", 0.0, 0.3333, 0.2312], ["H", 0.1667, 0.6667, 0.2543], ["H", 0.3333, 0.0, 0.2543], ["H", 0.1667, 0.1667, 0.2543], ["H", 0.3333, 0.5, 0.2543], ["H", 0.5, 0.8333, 0.2543], ["H", 0.5, 0.3333, 0.2543], ["H", 0.6667, 0.6667, 0.2543], ["H", 0.8333, 0.0, 0.2543], ["H", 0.6667, 0.1667, 0.2543], ["H", 0.8333, 0.5, 0.2543], ["H", 0.0, 0.8333, 0.2543], ["H", 0.0, 0.3333, 0.2543], ["Hf", 0.3419, 0.5294, 0.9296], ["P", 0.1601, 0.3689, 0.6921], ["O", 0.7594, 0.0002, 0.926], ["P", 0.1017, 0.9264, 0.6482], ["O", 0.2292, 0.0328, 0.6651], ["O", 0.8439, 0.4114, 0.8171], ["O", 0.1742, 0.2438, 0.6983], ["O", 0.843, 0.5194, 0.8753], ["O", 0.4389, 0.027, 0.688], ["O", 0.4727, 0.1991, 0.772], ["O", 0.3062, 0.4886, 0.6721], ["O", 0.7494, 0.1423, 0.6862], ["O", 0.9623, 0.504, 0.7286], ["O", 0.2931, 0.9782, 0.7435], ["O", 0.3252, 0.9403, 0.8488], ["O", 0.423, 0.5662, 0.827], ["Hf", 0.9964, 0.3631, 0.9422], ["O", 0.8371, 0.1692, 0.6266], ["O", 0.5801, 0.4997, 0.7957], ["O", 0.8518, 0.3621, 0.9146], ["Hf", 0.889, 0.2724, 0.8312], ["O", 0.441, 0.2833, 0.8817], ["O", 0.1167, 0.3934, 0.8195], ["O", 0.6735, 0.5074, 0.9217], ["P", 0.6719, 0.5036, 0.9535], ["O", 0.1482, 0.712, 0.8184], ["O", 0.3, 0.8137, 0.9209], ["O", 0.8308, 0.812, 0.9257], ["O", 0.3801, 0.4958, 0.8815], ["O", 0.8142, 0.6668, 0.6266], ["P", 0.857, 0.577, 0.7382], ["O", 0.6638, 0.5933, 0.682], ["P", 0.3286, 0.3338, 0.8815], ["O", 0.0229, 0.9898, 0.628], ["Hf", 0.7428, 0.088, 0.7748], ["O", 0.9968, 0.5073, 0.9671], ["O", 0.1596, 0.8318, 0.9628], ["O", 0.9236, 0.7225, 0.7263], ["O", 0.9546, 0.9973, 0.9627], ["O", 0.9363, 0.8728, 0.8681], ["Hf", 0.4529, 0.1461, 0.6539], ["O", 0.8044, 0.6353, 0.9673], ["O", 0.7952, 0.0537, 0.7339], ["O", 0.5597, 0.9153, 0.8739], ["O", 0.3735, 0.5404, 0.7768], ["O", 0.937, 0.1701, 0.7949], ["O", 0.5296, 0.5027, 0.965], ["Hf", 0.3948, 0.8976, 0.7173], ["O", 0.5468, 0.2432, 0.8284], ["O", 0.0357, 0.3665, 0.6765], ["O", 0.807, 0.4618, 0.6755], ["O", 0.6645, 0.6511, 0.875], ["O", 0.9331, 0.1017, 0.8512], ["O", 0.6667, 0.3647, 0.9657], ["P", 0.8102, 0.9156, 0.944], ["O", 0.1713, 0.356, 0.964], ["O", 0.4624, 0.5, 0.6282], ["P", 0.7345, 0.0107, 0.7028], ["P", 0.3208, 0.4934, 0.6388], ["P", 0.2921, 0.8512, 0.8218], ["O", 0.357, 0.6538, 0.9644], ["O", 0.3466, 0.1921, 0.6244], ["O", 0.1608, 0.4922, 0.9169], ["O", 0.4806, 0.0099, 0.6278], ["O", 0.3237, 0.6321, 0.6277], ["O", 0.5052, 0.979, 0.7614], ["O", 0.1733, 0.4575, 0.7214], ["O", 0.1888, 0.3567, 0.6262], ["O", 0.8239, 0.5452, 0.7695], ["O", 0.9834, 0.8259, 0.6685], ["O", 0.7324, 0.8505, 0.8363], ["O", 0.7471, 0.2499, 0.8683], ["Hf", 0.7782, 0.7736, 0.6586], ["O", 0.2804, 0.2985, 0.9146], ["Hf", 0.5398, 0.7179, 0.863], ["O", 0.7433, 0.2576, 0.7675], ["O", 0.4014, 0.7963, 0.8169], ["Hf", 0.3851, 0.167, 0.9211], ["Hf", 0.6689, 0.3599, 0.7941], ["O", 0.1494, 0.8417, 0.6272], ["P", 0.4318, 0.4788, 0.8001], ["O", 0.4905, 0.7184, 0.9106], ["Hf", 0.5503, 0.1001, 0.8529], ["P", 0.3997, 0.0396, 0.7683], ["P", 0.8928, 0.942, 0.8436], ["Hf", 0.8499, 0.3162, 0.6544], ["O", 0.2027, 0.9828, 0.9187], ["O", 0.5735, 0.8905, 0.708], ["O", 0.0037, 0.9729, 0.8188], ["P", 0.8662, 0.394, 0.8823], ["O", 0.6732, 0.8234, 0.6288], ["O", 0.3115, 0.9614, 0.7966], ["O", 0.8029, 0.9365, 0.6861], ["O", 0.2136, 0.2493, 0.8592], ["O", 0.6602, 0.3029, 0.6293], ["O", 0.5133, 0.9915, 0.9616], ["Hf", 0.8434, 0.6924, 0.8928], ["P", 0.6765, 0.4593, 0.689], ["O", 0.1727, 0.6072, 0.7625], ["O", 0.8554, 0.1926, 0.9664], ["P", 0.1281, 0.5719, 0.731], ["O", 0.9817, 0.4749, 0.6274], ["O", 0.0301, 0.7176, 0.9162], ["P", 0.1717, 0.8304, 0.9288], ["O", 0.7054, 0.4626, 0.7228], ["O", 0.6816, 0.0934, 0.8195], ["O", 0.9993, 0.4062, 0.8678], ["O", 0.5051, 0.094, 0.9031], ["O", 0.6854, 0.8292, 0.9664], ["Hf", 0.5267, 0.9233, 0.9186], ["O", 0.5361, 0.3229, 0.6822], ["Hf", 0.2398, 0.5844, 0.8024], ["O", 0.3179, 0.3151, 0.8027], ["O", 0.2125, 0.7013, 0.7113], ["O", 0.3635, 0.1826, 0.9635], ["Hf", 0.1176, 0.1958, 0.8185]]}, "definitions": "The barrier for holes is the channel's valence edge less the insulator's, and that for electrons is the insulator's conduction edge less the channel's. By our own rule, the glass's valence edge passes over one filled level for every 20 anions, which in oxides usually puts it 0.2 to 0.7 eV under the highest, and with nitrogen can put it further. Its conduction edge passes over up to as many empty levels that are spread over fewer than ten atoms.", "run_times": ["r²SCAN and HSE06 on the channel's crystal (8 atoms): 8 s on 16 vCPUs (Intel Xeon).", "melt, quench and vibrations of the glass with PET-MAD, 6 runs (104 atoms): 1,494 to 1,848 s each on 4 vCPUs (AMD EPYC).", "r²SCAN relaxation of the glass in the DFT code, 6 runs (104 atoms): 165 to 645 s each on 16 vCPUs (AMD EPYC, Intel Xeon).", "levels of the glass in the DFT code, once with HSE06 and twice with dielectric-dependent PBE0, 6 runs (104 atoms): 415 to 674 s each on 16 vCPUs (AMD EPYC, Intel Xeon).", "melt and quench of the insulator on the channel with PET-MAD, 10 runs (284 atoms): 858 to 2,863 s each on 16 vCPUs (AMD EPYC, Intel Xeon).", "r²SCAN relaxation of the stack in the DFT code, 10 runs (380 atoms): 265 to 734 s each on 16 vCPUs (AMD EPYC, Intel Xeon)."]}